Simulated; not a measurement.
{"formula": "Hf2ZrGeO8", "space_group": "I-42m", "property": "infrared spectrum", "method": {"name": "r²SCAN, from the harmonic vibrations at Γ and the Born charges", "program": "dft", "known_error": "In our tests of r²SCAN on 200 measured infrared and Raman lines of 41 crystals, half of the frequencies were within 1.6% and nine in ten within 7%, soft ones worst, but no intensity was compared with a measurement."}, "notes": ["By symmetry, the optical modes are 4A1 + 3B1, seen in Raman spectra alone; 6B2 + 9E, seen in both Raman and infrared spectra; and 2A2, seen in neither.", "Only a few kinds of bond are examined in naming a mode's motion, so it may also stretch others.", "The lines are at their harmonic, transverse frequencies. Stability away from Γ wasn't calculated. Intensities are areas, averaged over directions and for a mole of the formula as it's written. A relative one has the largest as 100, and is null where symmetry forbids the line. Brackets give the direction of the field that is absorbed. Only the main shares of the kinetic energy are given.", "The values leave out spin–orbit coupling.", "The remaining notes are on the crystal's structure and ground state.", "The gap in r²SCAN is typically 20 to 30% too narrow, by our tests."], "values": {"infrared_active_lines": 15, "strongest_line_cm-1": 566, "its_intensity_km_per_mol": 3789, "total_intensity_km_per_mol": 11868, "highest_polar_longitudinal_frequency_cm-1": 795, "lines": [{"frequency_cm-1": 88, "symmetry": "B1", "relative_intensity": null, "raman_active": true, "kinetic_energy": "Hf 91%"}, {"frequency_cm-1": 115, "symmetry": "E (⊥ c)", "relative_intensity": 20, "raman_active": true, "kinetic_energy": "O 39%, Hf 37%, Zr 15%"}, {"frequency_cm-1": 175, "symmetry": "A2", "relative_intensity": null, "raman_active": false, "kinetic_energy": "O 100%", "motion": "turns GeO₄ groups"}, {"frequency_cm-1": 190, "symmetry": "E (⊥ c)", "relative_intensity": 5, "raman_active": true, "kinetic_energy": "Hf 74%, O 20%"}, {"frequency_cm-1": 193, "symmetry": "B2 (∥ c)", "relative_intensity": 2, "raman_active": true, "kinetic_energy": "Ge 63%, Zr 20%", "motion": "shifts GeO₄ groups"}, {"frequency_cm-1": 212, "symmetry": "E (⊥ c)", "relative_intensity": 24, "raman_active": true, "kinetic_energy": "O 44%, Hf 23%, Ge 20%"}, {"frequency_cm-1": 252, "symmetry": "B2 (∥ c)", "relative_intensity": 19, "raman_active": true, "kinetic_energy": "O 56%, Hf 31%"}, {"frequency_cm-1": 259, "symmetry": "E (⊥ c)", "relative_intensity": 18, "raman_active": true, "kinetic_energy": "Zr 52%, Ge 27%, O 21%"}, {"frequency_cm-1": 286, "symmetry": "B2 (∥ c)", "relative_intensity": 14, "raman_active": true, "kinetic_energy": "Zr 49%, O 41%"}, {"frequency_cm-1": 341, "symmetry": "A1", "relative_intensity": null, "raman_active": true, "kinetic_energy": "O 100%"}, {"frequency_cm-1": 347, "symmetry": "B1", "relative_intensity": null, "raman_active": true, "kinetic_energy": "O 92%", "motion": "bends GeO₄ groups"}, {"frequency_cm-1": 361, "symmetry": "A1", "relative_intensity": null, "raman_active": true, "kinetic_energy": "O 100%"}, {"frequency_cm-1": 383, "symmetry": "E (⊥ c)", "relative_intensity": 31, "raman_active": true, "kinetic_energy": "O 94%", "motion": "turns GeO₄ groups"}, {"frequency_cm-1": 423, "symmetry": "E (⊥ c)", "relative_intensity": 17, "raman_active": true, "kinetic_energy": "O 83%", "motion": "bends GeO₄ groups"}, {"frequency_cm-1": 482, "symmetry": "B2 (∥ c)", "relative_intensity": 46, "raman_active": true, "kinetic_energy": "O 84%"}, {"frequency_cm-1": 497, "symmetry": "E (⊥ c)", "relative_intensity": 3, "raman_active": true, "kinetic_energy": "O 97%", "motion": "stretches Hf–O"}, {"frequency_cm-1": 563, "symmetry": "B2 (∥ c)", "relative_intensity": 6, "raman_active": true, "kinetic_energy": "O 97%"}, {"frequency_cm-1": 566, "symmetry": "E (⊥ c)", "relative_intensity": 100, "raman_active": true, "kinetic_energy": "O 92%", "motion": "stretches Hf–O"}, {"frequency_cm-1": 611, "symmetry": "B1", "relative_intensity": null, "raman_active": true, "kinetic_energy": "O 99%", "motion": "stretches Hf–O"}, {"frequency_cm-1": 664, "symmetry": "A1", "relative_intensity": null, "raman_active": true, "kinetic_energy": "O 100%"}, {"frequency_cm-1": 721, "symmetry": "A2", "relative_intensity": null, "raman_active": false, "kinetic_energy": "O 100%", "motion": "stretches Hf–O"}, {"frequency_cm-1": 727, "symmetry": "B2 (∥ c)", "relative_intensity": 2, "raman_active": true, "kinetic_energy": "O 91%", "motion": "stretches Ge–O antisymmetrically"}, {"frequency_cm-1": 754, "symmetry": "E (⊥ c)", "relative_intensity": 6, "raman_active": true, "kinetic_energy": "O 90%", "motion": "stretches Ge–O antisymmetrically"}, {"frequency_cm-1": 768, "symmetry": "A1", "relative_intensity": null, "raman_active": true, "kinetic_energy": "O 100%", "motion": "stretches Ge–O symmetrically"}]}, "structure": {"cell": {"a": 4.993, "c": 10.47}, "sites": [["Hf", "4d", 0, 0.5, 0.25], ["Zr", "2a", 0, 0, 0], ["Ge", "2b", 0, 0, 0.5], ["O", "8i", 0.1974, 0.1974, 0.1604], ["O", "8i", 0.2137, 0.2137, 0.4108]], "relaxed_in": "r²SCAN", "starting_structure": "a calculated one, made by putting other elements into a structure from the Materials Project or the Crystallography Open Database and relaxing it with the learned potential PET-OMat"}, "ground_state": {"method": "r²SCAN", "program": "dft", "energy_above_hull_meV_per_atom": 11, "magnetic_order": "none"}, "notes_on_the_results": {"notes": ["The Born charges, as means over directions and each element's atoms, are 5.26 for Hf, 5.26 for Zr, 3.81 for Ge and −2.45 for O. A line's dipole needn't follow from the mean Born charges, since their principal values run from −3.52 to −1.43 for O."]}, "run_times": {"this_property": ["r²SCAN DFPT Γ-point phonons, permittivity and Born charges with their ground state (12 atoms, 75 k-points, further k-points of its own for the field's response): 62 s on 4 vCPUs (Intel Xeon Platinum 8488C)."]}}